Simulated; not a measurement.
{"series": "Responses to fields and strains: AlN with n Ca on cation sites and n Hf on cation sites, in a cell of 48 formula units, as a film at -2% strain", "what_changes": "the number n", "about": "These values are gathered from the members' own records, and the series may have further members that aren't given here. A pair of members is compared in the methods that have both. The methods disagree on it if two put it in opposite orders, each by more than any stated margin, and it's otherwise too close to tell if one is within that margin. Signs are counted likewise. A percentage is null where the mean size is within the margin. Agreement between methods doesn't show that they're right.", "quantities": [{"quantity": "the wurtzite phase's static permittivity along c", "methods_and_checks": ["DFT, for one domain at 0 K, from structures that the learned potential PET-MAD proposed. Each functional has its own relaxations. Against measurements, the static permittivity of stress-free cells in r²SCAN+rVV10 had errors of −35 to +15% (9 values) in AlN and its alloys."], "members": [{"member": "n = 0 (Al48N48)", "r²SCAN+rVV10": 8.81, "r²SCAN": 8.84, "PBEsol": 9.41, "LDA": 9.16}, {"member": "n = 4 (Al40Ca4Hf4N48)", "r²SCAN+rVV10": 10.45, "r²SCAN": 10.5, "PBEsol": 11.17, "LDA": 10.91}, {"member": "n = 8 (Al32Ca8Hf8N48)", "r²SCAN+rVV10": 11.64, "r²SCAN": 11.79, "PBEsol": 12.31, "LDA": 12.0}], "agreement": {"margin": 0.05, "all methods": {"on_each_member's_sign": {"agree": 3, "disagree": 0}, "on_each_pair's_order": {"agree": 3, "disagree": 0}}, "r²SCAN against r²SCAN+rVV10": {"on_each_member's_sign": {"agree": 3, "disagree": 0}, "on_each_pair's_order": {"agree": 3, "disagree": 0}, "mean_difference": 0.0767, "mean_absolute_difference_as_percent_of_the_mean_size": 0.7, "mean_absolute_difference_in_changes_between_members_as_percent_of_their_mean_size": 4.2}, "PBEsol against r²SCAN+rVV10": {"on_each_member's_sign": {"agree": 3, "disagree": 0}, "on_each_pair's_order": {"agree": 3, "disagree": 0}, "mean_difference": 0.663, "mean_absolute_difference_as_percent_of_the_mean_size": 6.4, "mean_absolute_difference_in_changes_between_members_as_percent_of_their_mean_size": 4.2}, "LDA against r²SCAN+rVV10": {"on_each_member's_sign": {"agree": 3, "disagree": 0}, "on_each_pair's_order": {"agree": 3, "disagree": 0}, "mean_difference": 0.39, "mean_absolute_difference_as_percent_of_the_mean_size": 3.8, "mean_absolute_difference_in_changes_between_members_as_percent_of_their_mean_size": 3.9}}}, {"quantity": "the wurtzite phase's e33, in C/m²", "methods_and_checks": ["DFT, for one domain at 0 K, from structures that the learned potential PET-MAD proposed. Each functional has its own relaxations. Against measurements, the constants e of stress-free cells in r²SCAN+rVV10 had errors of −13 to +24% (14 values) in AlN and its alloys."], "members": [{"member": "n = 0 (Al48N48)", "r²SCAN+rVV10": 1.18, "r²SCAN": 1.13, "PBEsol": 1.24, "LDA": 1.3}, {"member": "n = 4 (Al40Ca4Hf4N48)", "r²SCAN+rVV10": 1.27, "r²SCAN": 1.22, "PBEsol": 1.34, "LDA": 1.41}, {"member": "n = 8 (Al32Ca8Hf8N48)", "r²SCAN+rVV10": 1.31, "r²SCAN": 1.21, "PBEsol": 1.36, "LDA": 1.47}], "agreement": {"margin": 0.015, "all methods": {"on_each_member's_sign": {"agree": 3, "disagree": 0}, "on_each_pair's_order": {"agree": 2, "disagree": 0, "too_close_to_tell": 1}}, "r²SCAN against r²SCAN+rVV10": {"on_each_member's_sign": {"agree": 3, "disagree": 0}, "on_each_pair's_order": {"agree": 2, "disagree": 0, "too_close_to_tell": 1}, "mean_difference": -0.0667, "mean_absolute_difference_as_percent_of_the_mean_size": 5.3, "mean_absolute_difference_in_changes_between_members_as_percent_of_their_mean_size": 38.5}, "PBEsol against r²SCAN+rVV10": {"on_each_member's_sign": {"agree": 3, "disagree": 0}, "on_each_pair's_order": {"agree": 3, "disagree": 0}, "mean_difference": 0.06, "mean_absolute_difference_as_percent_of_the_mean_size": 4.8, "mean_absolute_difference_in_changes_between_members_as_percent_of_their_mean_size": 15.4}, "LDA against r²SCAN+rVV10": {"on_each_member's_sign": {"agree": 3, "disagree": 0}, "on_each_pair's_order": {"agree": 3, "disagree": 0}, "mean_difference": 0.14, "mean_absolute_difference_as_percent_of_the_mean_size": 11.2, "mean_absolute_difference_in_changes_between_members_as_percent_of_their_mean_size": 30.8}}}, {"quantity": "the wurtzite phase's d33 with its plane clamped, in pm/V", "methods_and_checks": ["DFT, for one domain at 0 K, from structures that the learned potential PET-MAD proposed. Each functional has its own relaxations. Against measurements, the constants d of stress-free cells in r²SCAN+rVV10 had errors of −22 to +28% (9 values) in AlN and its alloys."], "members": [{"member": "n = 0 (Al48N48)", "r²SCAN+rVV10": 2.65, "r²SCAN": 2.56, "PBEsol": 3.0, "LDA": 3.0}, {"member": "n = 4 (Al40Ca4Hf4N48)", "r²SCAN+rVV10": 3.74, "r²SCAN": 3.61, "PBEsol": 4.26, "LDA": 4.29}, {"member": "n = 8 (Al32Ca8Hf8N48)", "r²SCAN+rVV10": 4.93, "r²SCAN": 4.58, "PBEsol": 5.5, "LDA": 5.73}], "agreement": {"margin": 0.05, "all methods": {"on_each_member's_sign": {"agree": 3, "disagree": 0}, "on_each_pair's_order": {"agree": 3, "disagree": 0}}, "r²SCAN against r²SCAN+rVV10": {"on_each_member's_sign": {"agree": 3, "disagree": 0}, "on_each_pair's_order": {"agree": 3, "disagree": 0}, "mean_difference": -0.19, "mean_absolute_difference_as_percent_of_the_mean_size": 5.0, "mean_absolute_difference_in_changes_between_members_as_percent_of_their_mean_size": 11.4}, "PBEsol against r²SCAN+rVV10": {"on_each_member's_sign": {"agree": 3, "disagree": 0}, "on_each_pair's_order": {"agree": 3, "disagree": 0}, "mean_difference": 0.48, "mean_absolute_difference_as_percent_of_the_mean_size": 12.7, "mean_absolute_difference_in_changes_between_members_as_percent_of_their_mean_size": 9.6}, "LDA against r²SCAN+rVV10": {"on_each_member's_sign": {"agree": 3, "disagree": 0}, "on_each_pair's_order": {"agree": 3, "disagree": 0}, "mean_difference": 0.567, "mean_absolute_difference_as_percent_of_the_mean_size": 15.0, "mean_absolute_difference_in_changes_between_members_as_percent_of_their_mean_size": 19.7}}}, {"quantity": "the wurtzite phase's thickness coupling kt², in %", "methods_and_checks": ["DFT, for one domain at 0 K, from structures that the learned potential PET-MAD proposed. Each functional has its own relaxations. Against measurements, the coupling of stress-free cells in r²SCAN+rVV10 had errors of −4 to +94% (7 values) in AlN and its alloys."], "members": [{"member": "n = 0 (Al48N48)", "r²SCAN+rVV10": 3.9, "r²SCAN": 3.6, "PBEsol": 4.3, "LDA": 4.6}, {"member": "n = 4 (Al40Ca4Hf4N48)", "r²SCAN+rVV10": 4.9, "r²SCAN": 4.5, "PBEsol": 5.4, "LDA": 5.9}, {"member": "n = 8 (Al32Ca8Hf8N48)", "r²SCAN+rVV10": 5.9, "r²SCAN": 5.0, "PBEsol": 6.4, "LDA": 7.3}], "agreement": {"margin": 0.15, "all methods": {"on_each_member's_sign": {"agree": 3, "disagree": 0}, "on_each_pair's_order": {"agree": 3, "disagree": 0}}, "r²SCAN against r²SCAN+rVV10": {"on_each_member's_sign": {"agree": 3, "disagree": 0}, "on_each_pair's_order": {"agree": 3, "disagree": 0}, "mean_difference": -0.533, "mean_absolute_difference_as_percent_of_the_mean_size": 10.9, "mean_absolute_difference_in_changes_between_members_as_percent_of_their_mean_size": 30.0}, "PBEsol against r²SCAN+rVV10": {"on_each_member's_sign": {"agree": 3, "disagree": 0}, "on_each_pair's_order": {"agree": 3, "disagree": 0}, "mean_difference": 0.467, "mean_absolute_difference_as_percent_of_the_mean_size": 9.5, "mean_absolute_difference_in_changes_between_members_as_percent_of_their_mean_size": 5.0}, "LDA against r²SCAN+rVV10": {"on_each_member's_sign": {"agree": 3, "disagree": 0}, "on_each_pair's_order": {"agree": 3, "disagree": 0}, "mean_difference": 1.03, "mean_absolute_difference_as_percent_of_the_mean_size": 21.1, "mean_absolute_difference_in_changes_between_members_as_percent_of_their_mean_size": 35.0}}}, {"quantity": "the wurtzite phase's C33, in GPa", "methods_and_checks": ["DFT, for one domain at 0 K, from structures that the learned potential PET-MAD proposed. Each functional has its own relaxations. Against measurements, the stiffness of stress-free cells in r²SCAN+rVV10 had errors of −16 to +14% (19 values) in AlN and its alloys."], "members": [{"member": "n = 0 (Al48N48)", "r²SCAN+rVV10": 444.0, "r²SCAN": 443.0, "PBEsol": 412.0, "LDA": 432.0}, {"member": "n = 4 (Al40Ca4Hf4N48)", "r²SCAN+rVV10": 339.0, "r²SCAN": 338.0, "PBEsol": 314.0, "LDA": 328.0}, {"member": "n = 8 (Al32Ca8Hf8N48)", "r²SCAN+rVV10": 265.0, "r²SCAN": 265.0, "PBEsol": 248.0, "LDA": 257.0}], "agreement": {"margin": 1.5, "all methods": {"on_each_member's_sign": {"agree": 3, "disagree": 0}, "on_each_pair's_order": {"agree": 3, "disagree": 0}}, "r²SCAN against r²SCAN+rVV10": {"on_each_member's_sign": {"agree": 3, "disagree": 0}, "on_each_pair's_order": {"agree": 3, "disagree": 0}, "mean_difference": -0.667, "mean_absolute_difference_as_percent_of_the_mean_size": 0.2, "mean_absolute_difference_in_changes_between_members_as_percent_of_their_mean_size": 0.6}, "PBEsol against r²SCAN+rVV10": {"on_each_member's_sign": {"agree": 3, "disagree": 0}, "on_each_pair's_order": {"agree": 3, "disagree": 0}, "mean_difference": -24.7, "mean_absolute_difference_as_percent_of_the_mean_size": 7.1, "mean_absolute_difference_in_changes_between_members_as_percent_of_their_mean_size": 8.4}, "LDA against r²SCAN+rVV10": {"on_each_member's_sign": {"agree": 3, "disagree": 0}, "on_each_pair's_order": {"agree": 3, "disagree": 0}, "mean_difference": -10.3, "mean_absolute_difference_as_percent_of_the_mean_size": 3.0, "mean_absolute_difference_in_changes_between_members_as_percent_of_their_mean_size": 2.2}}}]}